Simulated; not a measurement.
{"formula": "Y4Al4O11", "space_group": "Pm", "property": "Seebeck coefficient against doping and temperature", "of": {"carriers": "electrons"}, "method": {"name": "Boltzmann equation at a constant relaxation time, on HSE06's bands with spin–orbit coupling, as our own script fitted them to its levels and r²SCAN's", "program": "The DFT code and BoltzTraP2 26.3.1", "known_error": "In our only tests with gaps over 1 eV in r²SCAN, on three oxides and TiCoSb, whose gaps reach 2.2 eV, it fell short of all 14 measured coefficients, typically by a third."}, "notes": ["BoltzTraP2 interpolated the bands from 164 k-points that symmetry leaves distinct, and misses further points near the edges by about 1 meV.", "Each mass is that of one parabolic band with as many electrons and the same conductivity or Seebeck coefficient.", "The values without an axis are for grains of all orientations side by side. In so low a symmetry the axes are the conductivity's principal ones, which are found anew at each doping and temperature.", "While one sign of carrier conducts, the coefficient depends on how the relaxation time changes with energy, and not on its length. The second set of values has scattering in proportion to the density of states, which in doped crystals missed measurements by more, nearly always falling short, and sometimes had the wrong sign.", "The highest power factor is sought among the dopings of 10¹⁷ to 10²¹ per cm³ that give the coefficient the carriers' own sign, and leave the Fermi level within 0.5 eV of the gap.", "Doping only moves the Fermi level in the static crystal's bands, which is crude at 10²¹ per cm³. Phonon drag and polarons are left out, and whether the crystal can be so doped or so heated isn't calculated.", "The remaining notes are on the crystal's structure and ground state.", "The gap in r²SCAN is typically 20 to 30% too narrow, by our tests."], "values": {"net_doping_per_cm3": [1e+18, 1e+19, 1e+20, 1e+21], "seebeck_coefficient_microvolt_per_K": {"300 K": [-603, -405, -214, -62], "600 K": [-687, -488, -292, -113], "900 K": [-731, -533, -336, -146]}, "seebeck_coefficient_with_scattering_by_density_of_states_microvolt_per_K": {"300 K": [-549, -352, -165, -32], "600 K": [-635, -437, -242, -68], "900 K": [-683, -484, -288, -103]}, "seebeck_coefficient_by_axis_microvolt_per_K": {"best conducting": {"300 K": [-599, -401, -210, -62], "600 K": [-682, -484, -288, -111], "900 K": [-727, -528, -331, -143]}, "second": {"300 K": [-627, -429, -236, -63], "600 K": [-701, -502, -304, -109], "900 K": [-734, -535, -337, -137]}, "third": {"300 K": [-587, -389, -197, -59], "600 K": [-680, -482, -288, -128], "900 K": [-744, -545, -349, -172]}}, "conductivity_over_relaxation_time_1e18_per_ohm_m_s": {"300 K": [0.014, 0.14, 1.4, 11], "600 K": [0.012, 0.12, 1.2, 9.7], "900 K": [0.0098, 0.098, 0.97, 8.3]}, "conductivity_over_relaxation_time_by_axis_1e18_per_ohm_m_s": {"best conducting": {"300 K": [0.025, 0.25, 2.4, 19], "600 K": [0.021, 0.21, 2.0, 17], "900 K": [0.017, 0.17, 1.6, 14]}, "second": {"300 K": [0.0091, 0.091, 0.94, 9.5], "600 K": [0.0091, 0.091, 0.91, 8.1], "900 K": [0.0079, 0.079, 0.78, 6.7]}, "third": {"300 K": [0.0074, 0.074, 0.7, 4.6], "600 K": [0.0057, 0.056, 0.55, 4.4], "900 K": [0.0048, 0.048, 0.47, 4.2]}}, "fermi_level_above_the_conduction_band_bottom_eV": {"300 K": [-0.12, -0.06, 0.01, 0.13], "600 K": [-0.29, -0.17, -0.05, 0.11], "900 K": [-0.49, -0.31, -0.13, 0.08]}, "conductivity_mass_in_electron_masses": {"300 K": [2.0, 2.0, 2.1, 2.5], "600 K": [2.4, 2.4, 2.4, 2.9], "900 K": [2.9, 2.9, 2.9, 3.4]}, "seebeck_mass_in_electron_masses": {"300 K": [2.3, 2.3, 2.3, 2.1], "600 K": [2.2, 2.2, 2.2, 2.1], "900 K": [2.1, 2.1, 2.1, 2.0]}, "highest_power_factor_over_relaxation_time_1e10_W_per_m_K2_s": {"300 K": 7.0, "600 K": 14, "900 K": 19}, "doping_at_that_power_factor_per_cm3": {"300 K": 2e+20, "600 K": 5e+20, "900 K": 7e+20}, "seebeck_coefficient_at_that_power_factor_microvolt_per_K": {"300 K": -148, "600 K": -168, "900 K": -180}, "gap_of_these_bands_eV": 2.81}, "structure": {"cell": {"a": 5.176, "b": 7.346, "c": 5.321, "beta": 90.16}, "sites": [["Y", "1a", 0, 0, 0], ["Y", "1a", 0.4789, 0, 0.5011], ["Y", "1b", 0.4996, 0.5, 0.6038], ["Y", "1b", 0.9801, 0.5, 0.1088], ["Al", "2c", 0.4905, 0.2509, 0.0527], ["Al", "2c", 0.9896, 0.2525, 0.554], ["O", "1a", 0.571, 0, 0.075], ["O", "1a", 0.9085, 0, 0.5735], ["O", "1b", 0.4084, 0.5, 0.0314], ["O", "2c", 0.1967, 0.2087, 0.2599], ["O", "2c", 0.2845, 0.208, 0.7585], ["O", "2c", 0.6969, 0.2939, 0.3463], ["O", "2c", 0.7841, 0.2918, 0.8473]], "relaxed_in": "r²SCAN", "starting_structure": "a calculated one from the Open Quantum Materials Database"}, "ground_state": {"method": "r²SCAN", "program": "dft", "energy_above_hull_meV_per_atom": 81, "magnetic_order": "none"}, "notes_on_the_results": {"notes": ["The bands are r²SCAN's, corrected by a fit to HSE06's own levels at 41 k-points. Near the edges the fit misses a point that is left out of it by about 2 meV, on average.", "The bands have a gap of 2.81 eV, against a gap of 2.27 eV in r²SCAN with spin–orbit coupling.", "Within 0.3 eV of their bottom, the conduction bands have minima at the zone-boundary point k = (0.5, 0, −0.5) (one valley). Here k is in the reciprocal axes of the conventional cell. Valleys with a barrier of under 15 meV between them count as one."]}, "run_times": {"this_property": ["r²SCAN+SOC single point with band energies, 5 runs (19 atoms, 54 k-points): from 17 s (bands at 11 k-points) to 73 s (bands at 116 k-points) on 16 vCPUs (Intel Xeon), summing to 3.1 min.", "Gaussian-process model of a hybrid's correction to the bands, 3 runs: 1 to 2 s each on 4 vCPUs (Intel Xeon), summing to 5 s.", "HSE06+SOC single point with band energies, 2 runs (19 atoms, 24 k-points, light settings): 4.3 min (bands at 18 k-points) and 5.7 min (bands at 12 k-points) on 16 vCPUs (Intel Xeon).", "BoltzTraP2, band interpolation and Boltzmann transport (19 atoms, 10 bands, 164 irreducible k-points): 7 s on 4 vCPUs (Intel Xeon).", "BoltzTraP2, band interpolation and search for valleys (19 atoms, 10 bands, 164 irreducible k-points): 3 s on 4 vCPUs (Intel Xeon).", "Together these used 3.5 vCPU-hours."]}}